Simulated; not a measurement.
{"formula": "Bi14O16(SeO4)5", "space_group": "C2", "property": "Seebeck coefficient against doping and temperature", "of": {"carriers": "electrons"}, "method": {"name": "Boltzmann equation at a constant relaxation time, on r²SCAN's bands with spin–orbit coupling", "program": "The DFT code and BoltzTraP2 26.3.1", "known_error": "In our only tests with gaps over 1 eV in r²SCAN, on three oxides and TiCoSb, whose gaps reach 2.2 eV, it fell short of all 14 measured coefficients, typically by a third. Our checks add no k-points between the lines that a note describes, so a value can occasionally be off by several times what they show, above all where many bands cross near an edge, as in a supercell."}, "notes": ["Each mass is that of one parabolic band with as many electrons and the same conductivity or Seebeck coefficient.", "The values without an axis are for grains of all orientations side by side. In so low a symmetry the axes are the conductivity's principal ones, which are found anew at each doping and temperature.", "While one sign of carrier conducts, the coefficient depends on how the relaxation time changes with energy, and not on its length. The second set of values has scattering in proportion to the density of states, which in doped crystals missed measurements by more, nearly always falling short, and sometimes had the wrong sign.", "The highest power factor is sought among the dopings of 10¹⁷ to 10²¹ per cm³ that give the coefficient the carriers' own sign, and leave the Fermi level within 0.5 eV of the gap.", "Doping only moves the Fermi level in the static crystal's bands, which is crude at 10²¹ per cm³. Phonon drag and polarons are left out, and whether the crystal can be so doped or so heated isn't calculated.", "The remaining notes are on the crystal's structure and ground state.", "With spin–orbit coupling a gap in r²SCAN is usually too narrow, so it needn't be nearer the real one than the gap without."], "caution": "The crystal's structure or ground state is in some doubt; see the notes after the results.", "values": {"net_doping_per_cm3": [1e+18, 1e+19, 1e+20, 1e+21], "seebeck_coefficient_microvolt_per_K": {"300 K": [-509, -312, -123, -18], "600 K": [-574, -376, -180, -36], "900 K": [-613, -415, -218, -58]}, "seebeck_coefficient_with_scattering_by_density_of_states_microvolt_per_K": {"300 K": [-485, -289, -109, 11], "600 K": [-551, -353, -157, 12], "900 K": [-584, -385, -187, 0]}, "seebeck_coefficient_by_axis_microvolt_per_K": {"best conducting": {"300 K": [-515, -318, -127, -16], "600 K": [-582, -384, -188, -35], "900 K": [-621, -423, -227, -58]}, "second": {"300 K": [-502, -305, -116, -18], "600 K": [-559, -361, -162, -20], "900 K": [-591, -392, -194, -35]}, "third": {"300 K": [-492, -295, -110, -39], "600 K": [-563, -366, -174, -68], "900 K": [-613, -415, -222, -90]}}, "conductivity_over_relaxation_time_1e18_per_ohm_m_s": {"300 K": [0.024, 0.24, 2.3, 12], "600 K": [0.021, 0.21, 2.0, 12], "900 K": [0.019, 0.19, 1.8, 11]}, "conductivity_over_relaxation_time_by_axis_1e18_per_ohm_m_s": {"best conducting": {"300 K": [0.044, 0.44, 4.3, 28], "600 K": [0.041, 0.41, 4.0, 27], "900 K": [0.038, 0.37, 3.6, 24]}, "second": {"300 K": [0.021, 0.21, 1.9, 5.4], "600 K": [0.017, 0.17, 1.6, 5.5], "900 K": [0.014, 0.14, 1.3, 5.3]}, "third": {"300 K": [0.0068, 0.067, 0.56, 2.9], "600 K": [0.0054, 0.054, 0.49, 3.1], "900 K": [0.0046, 0.046, 0.43, 3.0]}}, "fermi_level_above_the_conduction_band_bottom_eV": {"300 K": [-0.09, -0.03, 0.05, 0.33], "600 K": [-0.23, -0.11, 0.02, 0.32], "900 K": [-0.4, -0.22, -0.02, 0.29]}, "conductivity_mass_in_electron_masses": {"300 K": [1.2, 1.2, 1.2, 2.3], "600 K": [1.3, 1.3, 1.4, 2.4], "900 K": [1.5, 1.5, 1.6, 2.6]}, "seebeck_mass_in_electron_masses": {"300 K": [1.1, 1.1, 1.0, 0.6], "600 K": [0.94, 0.93, 0.87, 0.6], "900 K": [0.84, 0.84, 0.81, 0.65]}, "highest_power_factor_over_relaxation_time_1e10_W_per_m_K2_s": {"300 K": 3.7, "600 K": 6.6, "900 K": 8.9}, "doping_at_that_power_factor_per_cm3": {"300 K": 6e+19, "600 K": 1e+20, "900 K": 2e+20}, "seebeck_coefficient_at_that_power_factor_microvolt_per_K": {"300 K": -165, "600 K": -174, "900 K": -177}, "gap_of_these_bands_eV": 2.67}, "structure": {"cell": {"a": 35.095, "b": 5.72, "c": 8.316, "beta": 101.44}, "sites": [["Bi", "4c", 0.0262, 0.0028, 0.3217], ["Bi", "4c", 0.0513, 0.499, 0.6129], ["Bi", "4c", 0.1021, 0.4945, 0.2621], ["Bi", "4c", 0.1314, 0.9895, 0.5538], ["Bi", "4c", 0.1788, 0.0031, 0.2172], ["Bi", "4c", 0.2107, 0.5707, 0.5323], ["Bi", "4c", 0.2441, 0, 0.8178], ["Se", "2a", 0, 0.4949, 0], ["Se", "4c", 0.0796, 0.0038, 0.938], ["Se", "4c", 0.1682, 0.5238, 0.893], ["O", "2b", 0, 0.2317, 0.5], ["O", "2b", 0, 0.7249, 0.5], ["O", "4c", 0.0132, 0.3366, 0.8538], ["O", "4c", 0.0356, 0.6575, 0.1016], ["O", "4c", 0.0443, 0.8658, 0.8116], ["O", "4c", 0.0669, 0.1319, 0.0991], ["O", "4c", 0.0732, 0.2731, 0.4307], ["O", "4c", 0.0778, 0.7592, 0.4444], ["O", "4c", 0.0967, 0.1939, 0.823], ["O", "4c", 0.1139, 0.8183, 0.0203], ["O", "4c", 0.1344, 0.5819, 0.7304], ["O", "4c", 0.1479, 0.2227, 0.3695], ["O", "4c", 0.1519, 0.7395, 0.3828], ["O", "4c", 0.1575, 0.4089, 0.0602], ["O", "4c", 0.1938, 0.7643, 0.9525], ["O", "4c", 0.1997, 0.9244, 0.6181], ["O", "4c", 0.1992, 0.3426, 0.8296], ["O", "4c", 0.2295, 0.7376, 0.3308], ["O", "4c", 0.232, 0.2197, 0.3066]], "relaxed_in": "r²SCAN", "starting_structure": "a guess, made by putting other elements into another crystal's structure, and relaxing or resizing it with learned potentials"}, "ground_state": {"method": "r²SCAN", "program": "dft", "energy_above_hull_meV_per_atom": 0, "magnetic_order": "none"}, "notes_on_the_results": {"notes": ["The bands have a gap of 2.67 eV, against a gap of 3.06 eV without spin–orbit coupling.", "The sums count the calculated bands' states within 1.2 eV of the band edges, with BoltzTraP2's limit on the Fermi function's argument (fd._FD_XMAX) set to 60. For the second set, our script finds the mean squared velocity at each energy in bins of 0.005 meV, on up to eight randomly shifted k-meshes.", "BoltzTraP2 interpolated the bands from 350 k-points that symmetry leaves distinct, and misses further points near the edges by about 1 meV. The crystal's lattice planes lie up to 17.2 Å apart, so each k-point near a band edge was put on a line of 16 across the zone, at right angles to those planes. As a check, the sums were repeated with lines of half as many, and with a Fourier series that is smoother from one line to the next, each time with other random shifts. That changes the given tables of Seebeck coefficients and conductivities by 5% or less, with a coefficient's size taken as at least 86 μV/K and at most 500.", "The remaining notes are on the crystal's structure and ground state.", "The ground state's band edges weren't searched for again with spin–orbit coupling, so its gap with that may be too wide.", "Without spin–orbit coupling, a wide gap in r²SCAN of an oxide of Bi is typically within about 10% of the measured edge of absorption."]}, "run_times": {"this_property": ["r²SCAN+SOC single point with band energies, 3 runs (55 atoms, 15 k-points): from 3.2 min (bands at 20 k-points) to 15 min (bands at 66 k-points) on 16 vCPUs (Intel Xeon), summing to 22 min.", "r²SCAN+SOC single point with band energies, 4 runs (55 atoms, 15 k-points, bands at 71 k-points): 7.8 to 37 min each on 16 vCPUs (Intel Xeon), summing to 65 min.", "BoltzTraP2, band interpolation and Boltzmann transport, 3 runs (55 atoms, 70 bands): from 70 s (180 irreducible k-points) to 1.7 min (350 irreducible k-points) on 4 vCPUs (Intel Xeon), summing to 4.4 min.", "Together these used 23 vCPU-hours."]}}